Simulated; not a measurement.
{"formula": "K5AuO2I2", "space_group": "Pbam", "property": "lattice thermal conductivity", "of": {"temperature_K": 600}, "method": {"name": "the phonons' Boltzmann equation with three-phonon, four-phonon and isotope scattering, and wave-like tunnelling between branches, on forces from r²SCAN+rVV10", "program": "The DFT code, phono3py 4.13 and FourPhonon 1.3, with our own scripts for the force constants", "known_error": "In our tests near 300 K, some in PBEsol, crystals that were too anharmonic for this method or had imaginary modes came out at 0.3 to 4 times the measured value."}, "notes": ["An element's sites are numbered in the order in which the structure lists them.", "Wavevectors q are in the reciprocal axes of the conventional cell.", "The values leave out spin–orbit coupling.", "The remaining notes are on the crystal's structure and ground state.", "In our tests on compounds of Rh, Ir, Pd, Pt or Au with oxygen or a halogen, the gap in r²SCAN+rVV10 was typically 30 to 50% narrower than HSE06's, which may itself be too wide."], "caution": "Some of these results are doubtful; see the notes after them.", "values": {"conductivity_W_per_m_K": null}, "structure": {"cell": {"a": 7.131, "b": 13.928, "c": 5.459}, "sites": [["K", "2a", 0, 0, 0], ["K", "4g", 0.0966, 0.2608, 0], ["K", "4h", 0.1684, 0.6008, 0.5], ["Au", "2c", 0, 0.5, 0], ["O", "4g", 0.1837, 0.6108, 0], ["I", "4h", 0.1537, 0.8551, 0.5]], "relaxed_in": "r²SCAN+rVV10", "starting_structure": "a measured one from the Crystallography Open Database"}, "ground_state": {"method": "r²SCAN+rVV10", "program": "dft", "energy_above_hull_meV_per_atom": 0, "magnetic_order": "none"}, "notes_on_the_results": {"notes": ["The conductivity isn't settled, since in displacements as large as thermal motion's at 600 K the cubic forces are 36.6% of the harmonic ones, and we trust force constants of the lattice at rest only up to 30%. The fitted force constants give no imaginary phonon.", "Its phonons' widths are on average 9.5% of their frequencies, where we trust this perturbation theory only up to 8%. Without four-phonon scattering, whose calculated rates are unsure once they are so high, the mean width would be 5.8%. The solution itself came to 0.59 W/(m K), as a mean over directions. That and the figures below may be far off, and count as no values. In our tests, crystals that were too anharmonic mostly came out at 0.4 to 0.9 times their measured conductivities, but CuI at 4 times. The force constants were fitted to the forces in 70 randomly displaced supercells, with Born charges found by perturbation theory with r²SCAN.", "By direction, the solution came to 0.56 W/(m K) along a, 0.61 along b and 0.59 along c.", "The heat capacity is 1.50 MJ/(m³ K). In displacements as large as classical thermal motion's, the cubic forces are 37% of the harmonic ones. The strongest bonds set that figure, which says little of a loosely held atom. Over all the modes, most of which carry little heat, the phonons' widths are on average 9.5% of their frequencies, and would be 5.8% without four-phonon scattering. Four-phonon collisions make 16% of the scattering of those that carry the heat.", "Half of the heat is carried by phonons below 33 cm⁻¹, and nine tenths below 95, in a spectrum that reaches 561 and whose widest gap runs from 297 to 509. Half is carried by free paths of over 6.6 nm, in modes that hold 1.0% of the heat capacity. Half is carried by phonons that are faster than 1.8 km/s, and half by those that live longer than 3.2 ps. These medians follow whichever modes still carry the heat, so more scattering can raise them.", "By frequency, in steps of 20 cm⁻¹ from zero, the shares of the heat are 21, 38, 23, 7, 1, 2, 2 and 1%, with 4% above 160. By branch, counted from the lowest at each wavevector, the first 6 carry 22, 20, 23, 6, 7 and 2%, and the other 54 together 21%.", "These are the 8 modes with the largest shares of the heat on this mesh of 385 wavevectors, each with its number of equivalent wavevectors, its frequency, speed and lifetime, and their joint share: branch 3 at q = (0, 1/5, 1/11), ×4, 25 cm⁻¹, 3.3 km/s, 10 ps, 3.1%; branch 3 at q = (1/7, 0, 1/11), ×4, 28 cm⁻¹, 3.1 km/s, 7.9 ps, 2.5%; branch 3 at q = (0, 0, 1/11), ×2, 19 cm⁻¹, 3.4 km/s, 12 ps, 2.4%; branch 3 at q = (1/7, 1/5, 1/11), ×8, 33 cm⁻¹, 3.0 km/s, 4.6 ps, 2.4%; branch 3 at q = (0, 1/5, 0), ×2, 17 cm⁻¹, 3.4 km/s, 13 ps, 2.1%; branch 1 at q = (1/7, 0, 0), ×2, 13 cm⁻¹, 1.9 km/s, 22 ps, 1.8%; branch 3 at q = (1/7, 0, 0), ×2, 21 cm⁻¹, 3.1 km/s, 8.2 ps, 1.7%; branch 1 at q = (0, 0, 1/11), ×2, 11 cm⁻¹, 1.9 km/s, 25 ps, 1.6%. The modes nearest Γ also stand for the longer waves that the mesh misses, so their shares, and those of the lowest frequencies, depend on the mesh. The four-phonon rates are sampled at random, so the lifetime and share of a mode that is scattered mostly that way can be far off.", "It would be 17% higher without four-phonon scattering, the same with one isotope of each element, and the same by relaxation times. Tunnelling between modes gives 31% of it, or 0.18 W/(m K), which is left out of the shares of the heat above. Our own correction for the longest sound waves, which phono3py's mesh samples poorly, gives 9% of the conductivity. In grains of 100 nm, whose walls scatter every phonon, it is 0.54 W/(m K), or 92% as much. That includes 0.18 W/(m K) of tunnelling, which was calculated again with the walls' scattering added to the modes' widths. Of the heat in those grains, tunnelling aside, half is carried below 37 cm⁻¹ and nine tenths below 104, and the lowest three branches carry 61%. With tunnelling, the conductivity within such a grain is 0.52 W/(m K) along a, 0.56 along b and 0.54 along c. Tunnelling isn't calculated again for the mean values without four-phonon scattering and with one isotope of each element, but is held at 0.18 W/(m K).", "By the fitted force constants, the lowest optical mode at Γ is 44 cm⁻¹, moving the atoms mostly along c, with 51% of its kinetic energy on Au, 24% on I and 20% on K (12% on K3); and the lowest mode of the waves that double the cell, at q = (0, 1/2, 0), is 24 cm⁻¹, moving the atoms mostly along c, with 39% of its kinetic energy on I, 29% on Au and 28% on K (11% on K2 and 11% on K3). Under 40 cm⁻¹ the fit can be off by tens of cm⁻¹, and can hide a weak instability. A mode can be low because its atoms are heavy, so these shares needn't show which atom is held most loosely.", "At 600 K its phonons are strongly damped. Heat then also shifts their frequencies, which is left out, and can change the value by a third or more.", "A separate calculation of its harmonic spectrum, by frozen waves, found no imaginary mode at its own wavevectors."]}, "run_times": {"this_property": ["Drawing of randomly displaced supercells: 2 s on 4 vCPUs (AMD EPYC).", "r²SCAN+rVV10 single point, 74 runs: from 6 s (60 atoms, 2 k-points) to 52 s (100 atoms, 6 k-points) on 16 vCPUs, summing to 23 min.", "r²SCAN DFPT permittivity and Born charges with their ground state (20 atoms, 36 k-points, further k-points of its own for the field's response): 25 s on 16 vCPUs (AMD EPYC).", "phono3py and FourPhonon, phonon Boltzmann transport with three-phonon scattering and randomly sampled four-phonon processes, after a fit of force constants to given forces (20 atoms, 385 three-phonon q-points): 4.8 min on 16 vCPUs (Intel Xeon).", "Together these used 7.5 vCPU-hours."]}}